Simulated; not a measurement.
{"formula": "Bi2CuRuO6", "space_group": "P2_1/c", "property": "altermagnetism and spin splitting", "method": {"name": "r²SCAN+U (U = 3 eV on Cu)", "program": "dft", "known_error": "Its classing of a given order agreed with a second analysis for all 137 antiferromagnets in our tests, and r²SCAN overstated the largest splitting by 40% in the one metal that we set against photoemission (Yang et al., arXiv:2405.12575)."}, "notes": ["The remaining notes are on the crystal's structure and ground state.", "The ground state's two gaps alone don't show whether spin–orbit coupling has inverted the bands.", "With spin–orbit coupling a gap in r²SCAN+U is usually too narrow, unless the bands are inverted, so it needn't be nearer the real one than the gap without.", "The magnetic orders were compared without spin–orbit coupling, which is strong on Ru, and can change which is lowest.", "r²SCAN+U can choose the wrong magnetic order, or give one to a crystal that really has none."], "caution": "The crystal's structure or ground state is in some doubt; see the notes after the results.", "values": {"is_altermagnet": true, "largest_spin_moment_within_a_sphere_μB": 1.39, "wave_type": "d", "mean_splitting_in_the_top_1_eV_of_filled_states_eV": 0.041, "mean_splitting_in_the_bottom_1_eV_of_empty_states_eV": 0.03, "largest_splitting_in_those_filled_states_eV": 0.232, "is_clearly_below_other_sorts_of_order": true, "best_other_order_less_best_altermagnet_meV_per_magnetic_atom": 11}, "structure": {"cell": {"a": 5.493, "b": 6.131, "c": 9.166, "beta": 125.37}, "sites": [["Bi", "4e", 0.2412, 0.0633, 0.7486], ["Cu", "2a", 0, 0, 0], ["Ru", "2d", 0.5, 0, 0.5], ["O", "4e", 0.1488, 0.1505, 0.459], ["O", "4e", 0.2921, 0.7181, 0.4395], ["O", "4e", 0.3697, 0.0478, 0.2507]], "relaxed_in": "r²SCAN+U (U = 3 eV on Cu)", "starting_structure": "a calculated one from the Alexandria database"}, "ground_state": {"method": "r²SCAN+U", "program": "dft", "energy_above_hull_meV_per_atom": 78, "magnetic_order": "antiferromagnetic"}, "notes_on_the_results": {"notes": ["In the calculated order, spins are parallel out to 5.49 Å, and opposed in all of the Ru–Ru pairs at 5.51 Å and in all at 5.61 Å. The real crystal's pattern can be another.", "It is an altermagnet, of d-wave type. No translation or inversion takes one spin's atoms to the other's, but a twofold screw rotation does. So the two spins' bands are split, with a sign that changes across two surfaces through Γ. Of the orders that were searched, the best that isn't an altermagnet lies 11 meV per Ru higher. That compares the best order of each sort on the structure and k-points of the search's rougher runs, and so leaves out what each gains by relaxing. An order that alternates from cell to cell is no altermagnet. For each of the 7 distinct ways to double the cell, the one that is most like this order was also run, with no atom moved from this order's own relaxed structure. The lowest of those, which alternates across the (010) planes, lies 16 meV per Ru higher. The energy that is given for the best other order counts the lowest of the doubled cells too.", "The splittings leave out spin–orbit coupling, and are between each band and the same band of the other spin at its k-point. A mean splitting is over a mesh of 251 k-points that is skewed to keep off the planes where symmetry allows no splitting. The largest splitting found in the top 1 eV of the filled states is 0.23 eV, between −1.08 and −0.85 eV from the valence top, at a point near k = (0.29, 0.17, −0.69). Bands are paired in order of energy, which understates a splitting where they cross. Here k is in the reciprocal axes of the conventional cell.", "The remaining notes are on the crystal's structure and ground state.", "The crystal has moments on Ru, which has no U, and in our tests on such compounds so narrow a gap in r²SCAN+U was typically a seventh of HSE06's."]}, "run_times": {"this_property": ["r²SCAN+U single point with band energies (20 atoms, 144 k-points, bands at 125 k-points, spin-polarised): 59 s on 16 vCPUs (AMD EPYC).", "r²SCAN+U single point, 8 runs (spin-polarised): from 34 s (20 atoms, 96 k-points) to 70 s (40 atoms, 48 k-points) on 16 vCPUs, summing to 7.1 min.", "Together these used 2.1 vCPU-hours."]}}